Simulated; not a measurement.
{"reaction": "MoCl5(OMe2) → MoCl5 + Me2O", "what": "Loss of OMe2 from pentachloro(dimethyl ether)molybdenum as a neutral molecule, in the gas", "ligands": {"OMe2": "dimethyl ether"}, "about": "Each species is calculated as one uncharged molecule in vacuum, in its lowest form found, whatever its form in a real solid, liquid or vapour. Molecules are chosen to fill series, and some have never been made.", "series": ["Loss of OMe2 from MCl5(OMe2) as a neutral molecule, in the gas", "Loss of L from MoCl5L as a neutral molecule, in the gas"], "method": {"program": "Our DFT code, in Gaussian basis sets, with all electrons and scalar relativity (X2C).", "structures": "Shapes, conformers and spins were searched with the learned potential OrbMol-v2. The lowest few of each spin were then relaxed in PBE0-D3(BJ), which also gave the harmonic vibrations. That used x2c-TZVPPall on C and H, and the energies' basis on other atoms.", "energies": "Single points on those structures, each with a search for lower electronic states, in x2c-TZVPPall (quadruple zeta from K on) with added diffuse functions, and with no counterpoise correction. Open shells are unrestricted, and so is a singlet where that lowers it. Each species has the spin that is lowest in ωB97M-V, which is the main method. ωB97M(2) is a double hybrid. Its second-order term can fail badly for a partly filled d shell, above all in the first row.", "CCSD(T)": "On restricted Hartree–Fock orbitals, in x2c-TZVPPall, plus MP2's change on going to x2c-QZVPPall with added diffuse functions. Hf to Hg instead have cc-pwCVTZ-PP and cc-pwCVQZ-PP, with core potentials. The valence is correlated, with any shells just under it, and the rest is frozen. It isn't extrapolated to a complete basis.", "ωB97M-V in PySCF": "A repeat in a second code, PySCF, on the same structures, in def2-TZVPPD, which has core potentials beyond Kr and otherwise no relativity.", "thermal_terms": "An ideal gas at 1 bar, of rigid rotors with PBE0-D3(BJ)'s unscaled harmonic vibrations. The entropy of modes under about 100 cm⁻¹ is damped by Grimme's formula. Only one conformer counts, so entropies and free energies of floppy molecules are rough. All the methods share these terms, and the spin–orbit shift.", "charges_and_bond_orders": "Intrinsic charges and spin populations come from our DFT code's own form of intrinsic atomic orbitals, and bond orders are Wiberg–Mayer indices in similar orbitals.", "spin_orbit_coupling": "Its shift is that of self-consistent two-component PBE0, in a triple-zeta basis with spin–orbit core potentials on heavy atoms. A light degenerate radical has its first-order lowering instead, and a free F, Cl or Br atom has its hydride's shift plus that lowering (an atom's from our DFT code's built-in PBE atom)."}, "check_against_measurements": "On 25 measured binding enthalpies of neutral ligands (mostly CO on transition metals, and amines and ethers on group 13), ωB97M-V is off by a mean of 13 kJ/mol (12%), and misses the marks that were set beforehand. Its changes between like molecules are 52% off, and 23 of the 27 clear ones have the right sign. The other methods' mean errors are PBE0-D3(BJ) 14% (a miss), r²SCAN-D4 17% (a miss), ωB97M(2) 27% (a miss), CCSD(T) 9.9% on 18. CCSD(T)'s leaves out 2 cases with a free Cu atom or opposed spins, withheld by a rule made after this check showed that such values can be far off.", "check_of_the_search": "Of 139 random reactions that were searched again, with 2.5 times the effort and other random starts, 0 of 263 species and 2 of 32 saddles came out over 4 kJ/mol lower. The largest fall in a barrier was 41 kJ/mol (13%). The reaction enthalpies moved by a mean of 0.1 kJ/mol (0.04%). That leaves out 1 whose repeat hadn't ended.", "products_less_reactants": {"enthalpy_at_298_K_kJ_per_mol": {"ωB97M-V": 63.6, "PBE0-D3(BJ)": 56.6, "r²SCAN-D4": 60.3, "ωB97M(2)": 68.9, "CCSD(T)": 66.8, "ωB97M-V in PySCF": 66.3}, "agreement": "The 6 values agree on its sign. They span 12 kJ/mol, or 19% of ωB97M-V's.", "its_parts_kJ_per_mol": {"ωB97M-V electronic energy": 71.3, "spin–orbit shift": -0.5, "PBE0-D3(BJ) zero-point energy": -7.4, "heating to 298 K": 0.2}, "PBE0-D3(BJ)_entropy_at_298_K_J_per_mol_K": 152, "ωB97M-V_Gibbs_energy_at_1_bar_kJ_per_mol": {"298 K": 18, "500 K": -13, "700 K": -44}, "D3(BJ)_dispersion's_part_of_PBE0's_value_kJ_per_mol": 24.0}, "the_broken_bond_in_PBE0-D3(BJ)": {"ligand": "OMe2", "distances_Å": {"Mo–O": 2.273}, "bond_order": 0.25, "relaxed_force_constant_N_per_m": 56, "ligand's_intrinsic_charge_e": 0.16, "ligand's_Bader_charge_e": 0.08, "electronic_energy_to_part_the_unrelaxed_fragments_kJ_per_mol": 115, "their_relaxation_afterwards_kJ_per_mol": {"the rest": -47, "the ligand": -4}}, "ceilings_on_the_rate": {"method": "A rough ceiling, as no path was searched: the equilibrium constant, times the rate at which the two products would rejoin if every collision of hard spheres 5 Å across did so, and at most kT/h. A barrier to rejoining, a change of spin or the need to line up makes the real rate lower, perhaps by powers of ten. It's the forward rate alone, in the high-pressure limit, so a small molecule at a reactor's pressure can be far slower, and a surface far faster. The rates aren't checked against measurements, and an error of 10 kJ/mol changes one 8-fold at 300 °C. The methods share their entropies, whose error can be tenfold too, and isn't in the spread.", "200 °C": {"log10_of_the_rate_per_s": {"ωB97M-V": 10.8, "PBE0-D3(BJ)": 11.6, "r²SCAN-D4": 11.2, "ωB97M(2)": 10.2, "CCSD(T)": 10.4}, "spread_across_methods_in_powers_of_ten": 1.4, "in_ωB97M-V": {"set_by": "the products' parting", "ΔH_kJ_per_mol": 61, "log10_of_the_prefactor_of_exp(−ΔH/RT)_per_s": 17.6}}, "300 °C": {"log10_of_the_rate_per_s": {"ωB97M-V": 12.0, "PBE0-D3(BJ)": 12.6, "r²SCAN-D4": 12.3, "ωB97M(2)": 11.5, "CCSD(T)": 11.7}, "spread_across_methods_in_powers_of_ten": 1.1, "in_ωB97M-V": {"set_by": "the products' parting", "ΔH_kJ_per_mol": 60, "log10_of_the_prefactor_of_exp(−ΔH/RT)_per_s": 17.5}}, "400 °C": {"log10_of_the_rate_per_s": {"ωB97M-V": 12.8, "PBE0-D3(BJ)": 13.1, "r²SCAN-D4": 13.1, "ωB97M(2)": 12.4, "CCSD(T)": 12.5}, "spread_across_methods_in_powers_of_ten": 0.8, "at the cap that kT/h sets": ["PBE0-D3(BJ)"], "in_ωB97M-V": {"set_by": "the products' parting", "ΔH_kJ_per_mol": 59, "log10_of_the_prefactor_of_exp(−ΔH/RT)_per_s": 17.4}}}, "species": [{"species": "MoCl5(OMe2)", "name": "pentachloro(dimethyl ether)molybdenum", "formula": "C2H6Cl5MoO", "spin": "doublet", "⟨S²⟩_in_ωB97M-V": 0.756, "starts_relaxed": {"by the learned potential": 40, "by DFT, until clearly higher": 1}, "in_PBE0-D3(BJ)": {"bonds_to_the_centre": [{"ligand": "Cl", "count": 2, "distances_Å": {"Mo–Cl": 2.31}, "bond_order": 0.83, "relaxed_force_constant_N_per_m": 188, "ligand's_intrinsic_charge_e": -0.34}, {"ligand": "Cl", "count": 1, "distances_Å": {"Mo–Cl": 2.231}, "bond_order": 1.06, "relaxed_force_constant_N_per_m": 261, "ligand's_intrinsic_charge_e": -0.2}, {"ligand": "Cl", "count": 2, "distances_Å": {"Mo–Cl": 2.27}, "bond_order": 0.94, "relaxed_force_constant_N_per_m": 199, "ligand's_intrinsic_charge_e": -0.25}, {"ligand": "OMe2", "count": 1, "distances_Å": {"Mo–O": 2.273}, "bond_order": 0.25, "relaxed_force_constant_N_per_m": 56, "ligand's_intrinsic_charge_e": 0.16}], "angles_degrees": {"Cl–Mo–Cl": [89, 90, 91, 99, 162, 177], "Cl–Mo–O": [80, 82, 87, 90, 179]}, "centre's_charge_e": {"intrinsic": 1.26, "Bader": 2.2}, "centre's_intrinsic_spin_population": 0.89, "dipole_moment_D": 4.84, "highest_filled_level_eV": -7.35, "orbital_gap_eV": 2.47, "zero_point_energy_kJ_per_mol": 234.7, "entropy_at_298_K_J_per_mol_K": 513, "strongest_harmonic_infrared_bands_[cm⁻¹,km/mol]": [[380, 202], [396, 204], [416, 104], [937, 115], [3052, 57]], "atoms_Å": "Mo 0.000 0.000 0.000; Cl 0.647 -1.972 1.016; Cl -1.920 -0.914 -0.676; Cl -0.564 2.026 -0.971; Cl 1.291 -0.499 -1.799; Cl -0.692 0.826 2.005; C 2.462 0.724 2.021; O 1.978 0.883 0.691; C 2.538 2.030 0.057; H 3.552 0.689 1.992; H 2.128 1.557 2.644; H 2.072 -0.212 2.408; H 2.155 2.940 0.524; H 3.624 1.985 0.149; H 2.252 2.007 -0.989"}}, {"species": "MoCl5", "name": "molybdenum pentachloride", "formula": "Cl5Mo", "spin": "doublet", "⟨S²⟩_in_ωB97M-V": 0.757, "starts_relaxed": {"by the learned potential": 16, "by DFT, until clearly higher": 6}, "in_PBE0-D3(BJ)": {"bonds_to_the_centre": [{"ligand": "Cl", "count": 2, "distances_Å": {"Mo–Cl": 2.229}, "bond_order": 1.02, "relaxed_force_constant_N_per_m": 234, "ligand's_intrinsic_charge_e": -0.21}, {"ligand": "Cl", "count": 2, "distances_Å": {"Mo–Cl": 2.291}, "bond_order": 0.89, "relaxed_force_constant_N_per_m": 210, "ligand's_intrinsic_charge_e": -0.31}, {"ligand": "Cl", "count": 1, "distances_Å": {"Mo–Cl": 2.205}, "bond_order": 1.07, "relaxed_force_constant_N_per_m": 226, "ligand's_intrinsic_charge_e": -0.17}], "angles_degrees": {"Cl–Mo–Cl": [89, 93, 119, 121, 174]}, "centre's_charge_e": {"intrinsic": 1.2, "Bader": 2.09}, "centre's_intrinsic_spin_population": 0.89, "dipole_moment_D": 0.82, "highest_filled_level_eV": -7.73, "orbital_gap_eV": 2.44, "zero_point_energy_kJ_per_mol": 17.7, "entropy_at_298_K_J_per_mol_K": 401, "strongest_harmonic_infrared_bands_[cm⁻¹,km/mol]": [[151, 13], [180, 4], [396, 198], [429, 148], [452, 115]], "atoms_Å": "Mo 0.000 0.000 0.000; Cl -1.721 0.029 -1.417; Cl -1.262 -1.284 1.418; Cl 0.102 1.559 1.590; Cl 1.571 -1.539 -0.168; Cl 1.106 1.438 -1.401"}}, {"species": "Me2O", "name": "dimethyl ether", "formula": "C2H6O", "smiles": "COC", "spin": "singlet"}], "run_times": ["search over shapes, conformers and spins, with the learned potential OrbMol-v2, 3 runs (6 to 15 atoms): 13 to 89 s each on 4 vCPUs (AMD EPYC).", "PBE0-D3(BJ) relaxations and vibrations, in our DFT code (15 atoms): 1,160 s on 8 vCPUs (AMD EPYC).", "single points in four functionals, with PBE0's charges and bond orders, in our DFT code (15 atoms): 429 s on 8 vCPUs (AMD EPYC).", "PBE0-D3(BJ) relaxations and vibrations, in our DFT code, 2 runs (6 to 9 atoms): 11 to 1,957 s each on 4 vCPUs (AMD EPYC).", "single points in four functionals, with PBE0's charges and bond orders, in our DFT code, 2 runs (6 to 9 atoms): 22 to 144 s each on 4 vCPUs (AMD EPYC).", "PBE0 single points without and with spin–orbit coupling, in our DFT code (15 atoms): 135 s on 8 vCPUs (AMD EPYC).", "CCSD(T) in a triple-zeta basis, and MP2 in a quadruple-zeta one, in our DFT code (15 atoms): 184 s on one H200.", "PBE0 single points without and with spin–orbit coupling, in our DFT code, 2 runs (6 to 9 atoms): 4 to 94 s each on 4 vCPUs (AMD EPYC).", "CCSD(T) in a triple-zeta basis, and MP2 in a quadruple-zeta one, in our DFT code (6 atoms): 484 s on 16 vCPUs (AMD EPYC).", "CCSD(T) in a triple-zeta basis, and MP2 in a quadruple-zeta one, in our DFT code (9 atoms): 9 s on 8 vCPUs (AMD EPYC).", "PBE0-D3(BJ) single points of the two unrelaxed fragments, in our DFT code (6 atoms): 20 s on 4 vCPUs (AMD EPYC)."]}